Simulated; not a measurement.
{"formula": "RbSnS4", "space_group": "P2_1/c", "property": "refractive index and optical absorption", "method": {"name": "r²SCAN+rVV10 by independent particles, moved to HSE06's gap, without excitons, local fields, phonons or spin–orbit coupling", "program": "dft", "known_error": "In our tests on 54 crystals with direct gaps over 1.2 eV, it missed the refractive index measured below the gap by 3% on average, while Abbe numbers were about a quarter too high, and absorption near the edge was often only half the measured."}, "notes": ["Local fields, which are strong in a molecule or a molecular ion, would lower the index most along its bonds, and can halve the birefringence.", "The onsets share the error of HSE06's gap. In our tests on 150 semiconductors to which it gave 1 to 4 eV, HSE06 missed the measured gap by 0.3 eV on average, and was up to about 1 eV too narrow in ionic ones.", "Coordinates of k are in the reciprocal axes of the conventional cell.", "The remaining notes are on the crystal's structure and ground state.", "The gap in r²SCAN+rVV10 is typically 20 to 30% too narrow, by our tests."], "structure": {"cell": {"a": 9.762, "b": 10.014, "c": 14.787, "beta": 111.85}, "sites": [["Rb", "4e", 0.122, 0.2256, 0.0922], ["Rb", "4e", 0.353, 0.6319, 0.2044], ["Sn", "4e", 0.3098, 0.0002, 0.4046], ["Sn", "4e", 0.4892, 0.6747, 0.514], ["S", "4e", 0.0055, 0.6415, 0.6948], ["S", "4e", 0.0342, 0.6568, 0.2293], ["S", "4e", 0.048, 0.057, 0.4006], ["S", "4e", 0.2119, 0.567, 0.7216], ["S", "4e", 0.2471, 0.7252, 0.9614], ["S", "4e", 0.3445, 0.2298, 0.3357], ["S", "4e", 0.4133, 0.0364, 0.0812], ["S", "4e", 0.4368, 0.1028, 0.5752]], "relaxed_in": "r²SCAN+rVV10", "starting_structure": "a calculated one from the Materials Project"}, "values": {"refractive_index_at_long_wavelengths": 2.25, "electronic_permittivity": 5.06, "refractive_index_at_589_nm": 2.4, "refractive_index_at_589_nm_by_polarisation": {"at 20° from c": 2.26, "at 42° from a": 2.42, "along b": 2.52}, "birefringence_at_long_wavelengths": 0.211, "birefringence_at_589_nm": 0.263, "abbe_number": null, "onset_of_direct_absorption_at_1_per_μm_eV": 2.59, "onset_above_band_gap_eV": 0.22, "onset_of_direct_absorption_at_10_per_μm_eV": 3.4, "direct_absorption_at_589_nm_per_μm": 0, "efficiency_of_an_ideal_solar_cell_0.5_μm_thick_by_direct_absorption_percent": 10.6}, "ground_state": {"method": "r²SCAN+rVV10", "program": "dft", "energy_above_hull_meV_per_atom": 0, "magnetic_order": "none"}, "notes_on_the_results": {"notes": ["Every transition is moved up by 0.63 eV, which makes the least direct gap 2.42 eV, as in HSE06. The band gap in HSE06 is 2.37 eV, and without phonons nothing is absorbed between the two.", "The transition across r²SCAN+rVV10's least direct gap, at a point near k = (0.39, 0, 0.16), is weak: its Kane energy 2|p|²/m is 0.07 eV, as a mean over polarisations. The first transition at that point whose mean Kane energy is 1 eV or more lies 1.22 eV higher.", "Some polarisation reaches 1 per μm at 2.45 eV, and at 2.67 eV all of them do, a spread of 0.21 eV. The first polarisation lies along b and the last nearly perpendicular to the bc plane, 90° apart.", "Up to 9 eV, the mean ε₂, smoothed by 0.1 eV, has a peak of 6.7 at 6.9 eV.", "The mean index rises by 0.1786 from 656 to 486 nm, for an Abbe number of 7.9, which doesn't count, since the crystal absorbs at or near those wavelengths.", "Sunlight (AM1.5G) offers 7.9 mA/cm² above the band gap of 2.37 eV, of which a film 500 nm thick on a mirror, with no reflection at its front, absorbs 5.6. With only the radiative loss of a perfect absorber with that gap, a film's efficiency would be 10.6%."]}, "run_times": {"this_property": ["HSE06 single point with band energies (48 atoms, 4 k-points, bands at 8 k-points): 2.7 min on 32 vCPUs (AMD EPYC).", "r²SCAN+rVV10 single point with independent-particle optics (48 atoms, 12 k-points, 425 bands, k·p interpolation between the k-points): 68 s on 16 vCPUs (AMD EPYC).", "r²SCAN+rVV10 single point with independent-particle optics (48 atoms, 12 k-points, 1 k-point for the optics, 86 empty bands): 58 s on 16 vCPUs (AMD EPYC).", "Together these used 2.0 vCPU-hours."]}}